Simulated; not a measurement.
{"formula": "Ba2CoNpO6", "space_group": "Fm-3m", "property": "orbital make-up of the electronic states", "method": {"name": "r²SCAN+U (U = 2.3 eV on Co and 1 eV on Np), with Löwdin's projections of the states", "program": "dft", "known_error": "We haven't tested it with a U on an f shell, and without a U another choice of orbitals often changes a share by 10 to 60% of itself, and typically moves a centre by 0.1 eV, or by 0.3 for an early metal's d and 0.7 for a metal's p."}, "notes": ["The DFT code projects the states on free atoms' orbitals, made orthogonal by Löwdin's method, and our own script averages over energy, so counts and shares are approximate.", "A shell's centre is the mean energy of the middle 80% of its filled states, over all its element's atoms, and its marks are the means around their 10% and 90% points. Its count includes its share of the bonds, so a formally empty shell has one too.", "What a shell has below the lowest energy that is counted, as in the 2s bands of N, O and F, is left out, so its count can be short.", "Energies are from the valence-band top, and states are counted down to −12 eV, or −17 for Ba 5p. A shell may have gaps between its marks, so its centre is a mean and needn't be a level. Weight in a distant band can pull a mark far out, and the centre too.", "The U lowers the filled states of the shell that it acts on and raises the empty ones, so these figures depend on its size.", "In reality the 5f states of Np are much changed by spin–orbit coupling and by correlation, which are left out, so their figures are only a rough guide.", "The shares of the highest filled and the lowest empty state are means over any states that are degenerate with them. Those within 0.3 eV can differ, since a flatter band nearby can outweigh that state.", "The rest of the states lies in shells that aren't named, such as most elements' outer s, or in no orbital, as between the atoms. Most metals' empty p shells aren't projected on, so their neighbours' counts and shares take in part of that weight.", "The empty d shell of Ba is projected on for the shares, and not for the counts.", "The d shells of Ba and Np are wide enough to take in part of the neighbours' states, so their weight in the filled states can be too high.", "These states are calculated without spin–orbit coupling, which would split Ba 5p.", "The remaining notes are on the crystal's structure and ground state.", "The ground state's moments on neptunium are the spins alone, without the orbital moments that spin–orbit coupling brings. The real moments on neptunium, and their order, may be quite different, or they may vanish.", "In our tests on oxides, the gap in r²SCAN with a U missed measured ones by 0.5 eV on average, and was about as often too wide as too narrow.", "With spin–orbit coupling a gap in r²SCAN+U is usually too narrow, so it needn't be nearer the real one than the gap without.", "r²SCAN+U can choose the wrong magnetic order, or give one to a crystal that really has none."], "caution": "The crystal's structure or ground state is in some doubt; see the notes after the results.", "structure": {"cell": {"a": 8.348}, "sites": [["Ba", "8c", 0.25, 0.25, 0.25], ["Co", "4a", 0, 0, 0], ["Np", "4b", 0.5, 0.5, 0.5], ["O", "24e", 0.2521, 0, 0]], "relaxed_in": "r²SCAN+U (U = 2.3 eV on Co and 1 eV on Np)", "starting_structure": "a calculated one from the Alexandria database"}, "values": {"filled_shells": {"Ba 5p": {"electrons_per_atom": 5.9, "centre_eV": -11.24, "lower_mark_eV": -11.5, "upper_mark_eV": -10.3}, "Co 3d": {"electrons_per_atom": 7.1, "centre_eV": -2.55, "lower_mark_eV": -4.8, "upper_mark_eV": -0.2}, "Np 6d": {"electrons_per_atom": 1.8, "centre_eV": -3.58, "lower_mark_eV": -7.6, "upper_mark_eV": -2.4}, "Np 5f": {"electrons_per_atom": 3.6, "centre_eV": -1.8, "lower_mark_eV": -3.3, "upper_mark_eV": -0.6}, "O 2p": {"electrons_per_atom": 4.9, "centre_eV": -2.47, "lower_mark_eV": -4.3, "upper_mark_eV": -0.9}}, "shares_within_0.3_eV_of_the_valence_band_top_percent": {"Co 3d": 47, "O 2p": 39, "Np 5f": 10, "Ba 5d": 1, "the rest": 4}, "shares_within_0.3_eV_of_the_conduction_band_bottom_percent": {"Np 5f": 82, "O 2p": 12, "Ba 5d": 2, "Co 3d": 2, "the rest": 3}, "shares_of_the_highest_filled_state_percent": {"Co 3d": 67, "O 2p": 31, "Ba 5d": 1, "the rest": 1}, "shares_of_the_lowest_empty_state_percent": {"Np 5f": 73, "O 2p": 14, "the rest": 13}, "other_spins_edge_below_the_valence_band_top_eV": 0.07, "other_spins_edge_above_the_conduction_band_bottom_eV": 0.21, "top_and_bottom_have_opposite_spins": true}, "ground_state": {"method": "r²SCAN+U", "program": "dft", "energy_above_hull_meV_per_atom": 0, "magnetic_order": "ferromagnetic"}, "notes_on_the_results": {"notes": ["The highest energy at which Ba 5p holds most of the states is −10.97 eV, and the next band begins 5.65 eV above that.", "The remaining notes are on the crystal's structure and ground state.", "The electrons with a U may settle in several states, and this is the lowest that a search found in this cell."]}, "run_times": {"this_property": ["r²SCAN+U single point with density of states, 2 runs (10 atoms, 5×5×5 k-mesh, 12×12×12 k-mesh for the density of states, spin-polarised): 13 to 15 s each on 16 vCPUs (AMD EPYC).", "Of these, the runs added for the analysis of the shells (methods run: r²SCAN+U) used 3.5 vCPU-minutes.", "Of these, the runs added for the analysis of the band edges (methods run: r²SCAN+U) used 4.0 vCPU-minutes.", "A calculation may also rest on runs that weren't added for it."]}}